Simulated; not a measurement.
{"formula": "SrCl2", "space_group": "Fm-3m", "property": "the optical frequencies, with the atoms that move in each", "method": {"name": "lattice dynamics at Γ, starting from the crystal as relaxed in r²SCAN+D3", "program": "our DFT code", "run_in": "r²SCAN+D3", "as_run": ["Our DFT code calculated the vibrations at Γ by perturbation theory in r²SCAN+D3, for the relaxed crystal."], "in_general": "The harmonic frequencies at the zone centre of the primitive cell are calculated in the ground state's own method and magnetic order, for a metal or an insulator. They leave out the longitudinal shift, anharmonicity and the rest of the zone, so they can't show that a crystal is stable. Against 15 or more crystals' measurements, r²SCAN's and HSE06's highest frequency was typically 2 or 3% off, more if soft. Our DFT code gives the force constants, or VASP the forces on displaced atoms, from which our own scripts take them. The scripts impose the crystal's symmetry and the acoustic sum rule, and find the modes."}, "notes": ["Our DFT code calculated the vibrations at Γ by perturbation theory in r²SCAN+D3, for the relaxed crystal."], "values": {"lowest_optical_vibration_at_Γ_in_cm⁻¹": 146, "highest_vibration_at_Γ_without_the_longitudinal_shift_in_cm⁻¹": 189}, "structure": {"cell": {"a": 6.955}, "sites": [["Sr", "4a", 0, 0, 0], ["Cl", "8c", 0.25, 0.25, 0.25]], "relaxed_in": "r²SCAN+D3", "starting_structure": "a measured one from the Crystallography Open Database"}, "notes_on_the_results": {"notes": ["Optical vibrations at Γ in cm⁻¹, each with the element that has the largest share of its kinetic energy: 146 (×3, 55% Cl), 189 (×3, 100% Cl). In a polar crystal these are the transverse frequencies.", "Each element's frequency in cm⁻¹, if one of its atoms moved in every primitive cell, all in step, with the other atoms held, as a root mean square over sites and directions: Sr 97 and Cl 154. The root mean square of all the frequencies at Γ, with the three acoustic ones as zero, is 138 cm⁻¹."]}, "run_times": {"this_calculation": ["Our DFT code, r²SCAN+D3 DFPT Γ-point phonons with their ground state (3 atoms, 5×5×5 k-mesh): 6 s on 4 vCPUs (AMD EPYC)."]}}